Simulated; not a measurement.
{"formula": "LaCuSe2", "space_group": "P2_1/c", "property": "vacancy", "of": {"defect": "Cu vacancy", "charge": 0}, "method": {"name": "r²SCAN supercell, relaxed in a fixed cell", "program": "dft", "known_error": "In 25 pure metals the vacancy's energy was 0.3 eV from the measured one on average and up to 1.1 eV off, and five vacancies other than O's in compounds with a gap were 0.2 to 1.1 eV too low; no alloy or metallic compound was checked, and of magnetic compounds only two oxides, whose O vacancies were 0.3 and 0.9 eV too high."}, "notes": ["It is in a supercell of 64 atoms that repeats every 12.0 Å.", "In the compound the chemical potential of Cu is at most its element's, and wherever it is lower, the vacancy costs less by as much.", "This functional tends to spread holes that may really be localised, with a distortion and a deep level, and no starting structure was made to localise a single one.", "Only the neutral defect was calculated, though in a crystal with a gap a charged one may cost less.", "The remaining notes are on the crystal's structure and ground state.", "r²SCAN puts Cu's and Ag's filled d levels too high, so such a compound's gap is typically 0.6 to 1.1 eV too narrow, and can close."], "caution": "Some of these results are doubtful; see the notes after them.", "structure": {"cell": {"a": 6.853, "b": 7.596, "c": 7.24, "beta": 97.26}, "sites": [["La", "4e", 0.191, 0.0503, 0.2999], ["Cu", "4e", 0.4314, 0.6571, 0.452], ["Se", "4e", 0.0901, 0.7249, 0.4985], ["Se", "4e", 0.4088, 0.1144, 0.7229]], "relaxed_in": "r²SCAN", "starting_structure": "a measured one from the Crystallography Open Database"}, "values": {"formation_energy_with_its_atom_put_in_its_element_eV": 0.26, "the_same_with_no_atom_moved_eV": 0.45, "element_as": "fcc Cu (space group Fm-3m)", "change_of_net_moment_muB": null}, "ground_state": {"method": "r²SCAN", "program": "dft", "energy_above_hull_meV_per_atom": 0, "magnetic_order": "none"}, "notes_on_the_results": {"notes": ["Relaxing moves the nearest atoms: 4 Se by 0.01 to 0.21 Å outwards; 1 Cu by 0.02 Å outwards.", "It has no moment in this cell, where both spins share an odd number of electrons equally, though a lone vacancy would have at least one unpaired. The crystal's gap in r²SCAN is 1.20 eV, and the vacancy leaves 1.0 holes in the valence band or near it. Electrons or holes crowd the band of so small a cell, and an estimate of that, 0.15 eV, has been taken off the energy. Even so, the vacancy's energy can lie 0.5 eV from a lone one's.", "A learned potential (PET-OMat) gave DFT its first guess, and found no other low minimum by pushing the atoms around this vacancy."]}, "run_times": {"this_property": ["The learned potential PET-OMat, relaxations of a supercell with a vacancy (63 atoms, 1 defect position): 27 s on 16 vCPUs (AMD EPYC).", "r²SCAN relaxation in a fixed cell, 2 runs (4 k-points): 32 s (64 atoms, 4 steps) and 47 s (63 atoms, 5 steps) on 16 vCPUs (AMD EPYC).", "r²SCAN single point, 4 runs (63 atoms): from 26 s (4 k-points) to 58 s (12 k-points) on 16 vCPUs (AMD EPYC), summing to 3.0 min.", "r²SCAN single point, 2 runs (16 atoms): 15 s (16 k-points) and 25 s (48 k-points) on 4 vCPUs (AMD EPYC).", "Together these used 80 vCPU-minutes.", "Its runs, timed or not, include those on the perfect crystal, but not any shared ones behind its element's energy."]}}